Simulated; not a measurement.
{"material": "amorphous Ga₁₇Ge₁₄Se₅₇Te₁₂", "nominal_atomic_percent": {"Ga": 17.0, "Ge": 14.0, "Se": 57.0, "Te": 12.0}, "how_its_cells_were_made": "A learned potential (a NEP) cooled 6 melts of about 100 atoms (starting temperature 1200 K) at 0.7 K/ps, under 0.3 GPa, and another, PET-MAD, annealed them. VASP, in r²SCAN+rVV10 without spin, then relaxed each glass's atoms and volume at 0 K. The melts were cooled under a load, which was chosen to bring six trial glasses near their measured densities. So fast a quench leaves more disorder than a real glass has, and the composition may really crystallise or unmix.", "cell": "Number 4 of 6. One cell's values scatter about the glass's.", "atoms_in_the_cell": {"Ga": 18, "Ge": 14, "Se": 58, "Te": 12}, "structure": {"method": "A learned potential's quench, last relaxed in r²SCAN+rVV10 by our DFT code.", "cubic_cell_side_angstrom": 14.573, "positions_angstrom": {"Ga": [[12.42, 8.32, 10.76], [1.29, 6.96, 11.4], [6.02, 3.67, 11.05], [8.02, 0.17, 1.62], [1.23, 2.24, 0.82], [6.49, 11.1, 3.56], [10.16, 9.24, 13.8], [14.3, 6.99, 8.63], [14.04, 6.94, 4.93], [1.37, 9.71, 9.04], [0.7, 13.32, 1.34], [14.1, 5.31, 2.18], [5.3, 12.41, 8.47], [9.05, 3.63, 10.6], [9.45, 8.76, 5.38], [3.93, 10.21, 5.41], [7.79, 1.87, 12.97], [11.72, 7.94, 1.97]], "Ge": [[11.73, 11.86, 11.29], [7.54, 5.65, 5.46], [13.79, 10.69, 3.28], [8.98, 9.39, 10.52], [2.1, 5.67, 14.55], [3.24, 8.86, 13.43], [8.05, 2.77, 3.13], [3.96, 11.1, 11.41], [13.83, 0.01, 13.73], [8.08, 10.71, 7.31], [11.36, 2.26, 8.04], [7.91, 5.25, 13.35], [10.05, 11.33, 2.52], [12.25, 0.07, 9.94]], "Se": [[7.96, 3.22, 5.53], [4.25, 3.99, 9.54], [6.32, 9.62, 1.66], [9.89, 11.44, 0.2], [13.56, 5.67, 6.9], [7.96, 14.27, 13.87], [5.54, 12.7, 10.85], [11.55, 2.12, 5.68], [4.56, 12.21, 4.33], [10.39, 7.68, 9.77], [9.68, 6.48, 6.0], [12.99, 14.17, 1.3], [0.68, 12.76, 13.48], [4.66, 8.82, 11.51], [8.27, 12.78, 3.32], [4.0, 14.15, 7.25], [2.38, 0.39, 1.7], [1.28, 11.7, 3.02], [1.26, 6.14, 3.6], [3.61, 7.44, 0.67], [12.17, 6.12, 3.47], [10.31, 0.21, 8.65], [2.29, 2.88, 7.05], [9.88, 1.51, 2.41], [13.6, 6.18, 10.88], [7.14, 9.36, 9.05], [9.75, 3.4, 12.94], [2.94, 3.89, 1.2], [12.34, 9.94, 12.59], [7.48, 1.73, 10.5], [13.51, 9.37, 1.41], [7.54, 5.56, 10.79], [0.04, 2.19, 13.25], [8.46, 4.92, 2.21], [9.56, 11.72, 10.43], [4.22, 10.35, 7.83], [6.18, 1.53, 2.43], [10.35, 10.41, 6.85], [3.53, 11.29, 13.91], [13.78, 9.4, 5.37], [1.01, 8.88, 12.77], [13.38, 2.03, 9.37], [5.97, 3.43, 13.48], [13.52, 9.33, 8.84], [6.74, 6.14, 3.26], [10.82, 7.11, 14.52], [13.34, 12.56, 9.66], [13.83, 2.9, 2.23], [1.9, 11.6, 10.39], [4.1, 8.23, 4.13], [9.69, 8.99, 2.96], [7.1, 9.52, 5.44], [7.39, 12.92, 7.41], [10.29, 4.24, 8.68], [2.13, 7.41, 9.14], [2.79, 5.31, 12.28], [8.13, 8.9, 12.63], [14.35, 6.0, 14.51]], "Te": [[11.48, 14.28, 12.46], [6.09, 11.48, 0.0], [2.51, 2.66, 10.83], [0.44, 2.98, 4.56], [5.86, 1.52, 6.51], [2.11, 0.74, 8.61], [5.86, 6.28, 7.3], [3.68, 6.23, 5.64], [13.66, 0.74, 5.45], [3.6, 2.16, 4.99], [11.92, 12.38, 3.92], [1.49, 10.53, 6.51]]}}, "density": {"method": "The volume that VASP's r²SCAN+rVV10 gave after the learned potential's quench.", "known_error": "It was about 4% under the measured density in 32 chalcogenide glasses and films.", "g_per_cm3": 4.5}, "thermal_conductivity": {"method": "Calculated by the harmonic theory of Allen and Feldman, in r²SCAN+rVV10 without spin, by our plane-wave PAW DFT code. That relaxed the cell's atoms again at its volume, to 0.003 eV/Å, and found its force constants by perturbation theory, at 420 eV and Γ. They were interpolated to 4×4×4 wavevectors, with the long-ranged forces of the Born charges. A mode's diffusivity sums its couplings to the others by the heat flux, and we gave that sum's delta function a Gaussian's standard deviation of 0.4 meV, which is four spacings of the lower half of the modes. The modes have Bose–Einstein statistics, and the structure is frozen at every temperature. Anharmonicity, the long free paths of sound waves, any electrons' heat and a film's interfaces are left out.", "known_error": "It usually reads low, and it failed its check on changes. For about 35 chalcogenide glasses and films at room temperature, it gave a median of about 0.75 of the measured value, and 0.6 to 1.15 for eight in ten. Most bulk selenides read about 0.7, as did Ge₂Sb₂Te₅, the best-measured film, while one laboratory's films and two Te-rich glasses mostly read high. It followed the changes among bulk Ge–Ga–Se glasses, but among like tellurides it did worse than assuming none. Other temperatures are unchecked, and many such glasses soften or crystallise below 600 K.", "at_300_k_w_per_m_k": 0.145, "along_x_y_and_z_at_300_k_w_per_m_k": [0.126, 0.14, 0.168], "by_temperature_w_per_m_k": {"100 K": 0.128, "150 K": 0.138, "200 K": 0.142, "250 K": 0.144, "300 K": 0.145, "400 K": 0.146, "500 K": 0.147, "600 K": 0.147}}, "dielectric_response": {"method": "Perturbation theory in r²SCAN+rVV10 by our DFT code, on one shifted k-point, with the ions' part from the harmonic modes at Γ. One soft mode can dominate that part in a cell.", "known_error": "These weren't checked against measurements, and defect levels in a quenched cell's gap can inflate them. In 99 chalcogenide cells the electronic constant was a median 6% above that of a method in VASP, and the static one 9%.", "electronic_dielectric_constant": 7.03, "static_dielectric_constant": 12.4, "mean_born_charges_e": {"Ga": 2.37, "Ge": 2.44, "Se": -1.44, "Te": 0.55}}, "run_times": ["r²SCAN+rVV10 relaxation, perturbation theory with a field and Allen–Feldman sums in our DFT code (102 atoms): 5,014 s on 16 vCPUs (AMD EPYC)."]}